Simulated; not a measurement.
{"property": "capture of carriers at a defect's level", "host": "monoclinic HfO₂", "formula": "HfO2", "space_group": "P2_1/c", "defect": "Lu on a site of Hf next to an interstitial F", "symbol": "Lu_Hf–F_i", "level": "(0/-1)", "method": "Every value is calculated by DFT, and not measured, in our plane-wave PAW DFT code. Each is under its method's name: the screened hybrid HSE06; DD-r²SCAN, which is r²SCAN with a share of 1/ε∞ = 0.22 of unscreened exact exchange; the middle-range hybrid HISS; or plain r²SCAN, whose gap is too narrow. The cell has 144 sites, on r²SCAN's lattice, with one mean-value k-point and smooth cutoffs centred on 510 eV (HSE06 and HISS) and 570 eV (DD-r²SCAN and r²SCAN). Each charge's start came from a search of many sites, shapes and spins in r²SCAN and HSE06, on an earlier build. HSE06 relaxed those starts. To find two states that a downhill path joins, one charge's structure is then given the other charge and relaxed. Each method relaxed both states at those spins, and followed each along the line through the minima, with closed shells kept unpolarised. Lower electronic states were searched for at both minima's structures, and not at the other points. The points take a looser SCF tolerance than the default, which moved a test's energy by under 0.2 meV. Where the carrier leaves its orbital on the defect, the difference of the two curves is extended as a straight line. Levels have Kumagai and Oba's correction (Phys. Rev. B 89, 195205), and count from that method's own band edges. The ions beyond the cell are added, as a second vibration that a point charge displaces, to the relaxation energies, Huang–Rhys factors, light, barriers and cross-sections. Cross-sections follow Alkauskas, Yan and Van de Walle (Phys. Rev. B 90, 075202), on each method's anharmonic curves. All take HSE06's electron–phonon coupling with the bands within 26 meV of the edge, uncorrected for the cell's charge, and a point charge's Sommerfeld factor at HSE06's harmonic mean mass. That analysis is by our own code. There is no spin–orbit coupling, dispersion term, vibrational entropy or narrowing of the gap by vibrations.", "lab_check": {"result": "This kind missed most of the marks that were set before it was compared with measurements. Only its levels passed. The figures are HSE06's, mostly for Si, Ge and GaN, and no gate oxide or silicon nitride was checked.", "levels": "Passed in HSE06 and DD-r²SCAN, and missed in the other two. 55 of 57 were found, and missed by 0.13 eV on average (10% of the gap), and by up to 0.67. DD-r²SCAN's missed by 0.13, HISS's by 0.18 and r²SCAN's by 0.28. Differences within a host missed by 0.14 eV, which is 90% of their mean size, though those over 0.2 eV had the right sign in 93% of pairs. The only three in oxides (Ga₂O₃ and ZnO) were all about 0.4 eV too shallow (34 to 71% of their depth). HSE06's gaps of GaN and AlN are 8% too narrow, and the other hybrids' 5 to 16% too wide. Oxides' gaps may be further off.", "relaxation_energies": "Missed. 20 were too large by 0.17 eV on average (53% of the measured mean), as an offset and not a factor, and the other hybrids' were larger still. In GaN about 0.07 eV of that comes from how the measured ones are defined. Changes within a host were good to 28%, and those over 0.1 eV had the right sign in 96% of pairs. Ten phonon energies were 37% too low, largely as they leave out the ions beyond the cell.", "light": "Missed. All 16 energies were too low, by 0.45 eV on average (17%; DD-r²SCAN's missed by 12% and HISS's by 11%) and by up to 1.3 in ZnO, though changes over 0.2 eV within a host all had the right sign. Ten widths in GaN were within 11% on average, but their order was unreliable.", "cross_sections": "Missed badly. 30 of 44 got a value. The 16 that release under three times their relaxation energy were off by a median factor of 10, and by up to 10⁵. The other 14 were off by a median factor of about 6,000, and by up to 10¹⁰ or more, nearly all too low, as were all 7 at attractive centres.", "barriers": "Missed. The cross-sections' own had a value for only 11, which missed by 0.02 eV on average, or as much as their size. Of the 16 classical barriers on the curves, 8 were under 0.1 eV, and the rest were 0.12 to 2.3 eV. So a high barrier or a small cross-section here doesn't show that the real capture is slow."}, "known_error": "A random sample, of 69 levels of 25 defects, was repeated in HSE06 in a cell about twice as large, at one k-point. In gaps over 2 eV the levels moved by 0.3% of the gap on average, the relaxation energies by 1.5% of their mean and the barriers by 5% of theirs. In narrower gaps those were 1.3%, 7% and 27%, the last mostly in a few cases. Cross-sections typically moved under twofold, but at worst by over 10⁵ (in Ge). By the later, fuller set of those repeats, about one in nine distances between the minima, and one in seven Huang–Rhys factors, moved by 10% or more. Searching 26 crossings in all coordinates changed their barriers by about 20% of their mean, and lowered 5 by over 0.1 eV. In a small cell, VASP's HSE06 repeated 172 sums of the two relaxation energies to 0.3% of their mean in the wider gaps, and to 0.5% in the narrower. In one more it ended in another electronic state, and was 55% higher. A barrier that rests on an extended curve is rough. Searching 61 defects again, with three times the random moves, found a lower state at 7 of their 183 stable charges (4%).", "definitions": "Q is the mass-weighted distance along the straight line from the higher charge's minimum (x = 0) to the lower's (x = 1). A charge's relaxation energy is its energy at the other's structure above its own minimum. Its phonon energy is from the cell's curvature along Q about that minimum, and its Huang–Rhys factor counts the phonons in its relaxation. A barrier on the curves is the least classical energy at which the two states meet, with the carrier at its band's edge. Tunnelling or a crossing off the line can make a real activation energy far lower, and a repulsive centre's field adds to it. Marcus's is (released − λ)²/4λ, for the mean relaxation energy λ, where the two are within twofold. A capture is inverted if it releases more than the final charge's relaxation energy. Light's energies are vertical ones, between the level and that band's edge. They're given where they lie in the gap and both charges keep the carrier on the defect, and don't show that it glows. A width is at half height, for a Gaussian. It takes one vibration along the line for all those in the cell, and so is narrower than they would give wherever soft and stiff ones both take part. A cross-section is for direct capture by many phonons alone, into one final structure, and is the coefficient over √(3kT/m), with the density-of-states mass. It leaves out capture through excited or hydrogen-like states, other vibrations, Auger capture and light, so a real one can be far larger. The carrier is taken to be in its band, though many oxides trap holes by themselves. A host's atom between the sites, with an empty site beside it, has sometimes just swung aside by about 1 Å, with its bonds whole. A small v is a vacancy.", "notes_with_values_in_HSE06_unless_they_name_another_method": ["In this host HSE06 traps a hole with no defect, about 0.11 eV from its band's edge. So a defect binds one only by as much as its level is deeper than that.", "Some of these results are doubtful; see the notes after them."], "band_gap_eV": {"HSE06": 5.72, "DD-r²SCAN": 6.58, "HISS": 6.58, "r²SCAN": 4.59}, "level_above_valence_band_eV": {"HSE06": 2.44, "DD-r²SCAN": 2.73, "HISS": 3.03, "r²SCAN": 1.44}, "distance_between_the_minima_u½Å": {"HSE06": 4.53, "DD-r²SCAN": 4.51, "HISS": 4.44, "r²SCAN": 4.68}, "longest_move_of_an_atom_Å": {"HSE06": 0.5, "DD-r²SCAN": 0.52, "HISS": 0.52, "r²SCAN": 0.51}, "part_of_each_relaxation_energy_from_ions_beyond_the_cell_eV": 0.28, "states": [{"charge": 0, "net_spin_μB": 0, "structure_in_HSE06": "One O lies between the sites, with 1 O at 1.45 Å, 2 Hf at 2.14 to 2.20 Å and 1 Lu at 2.74 Å. One Lu lies on a 7-fold site of Hf, with 7 O at 2.14 to 2.74 Å and 1 F at 2.24 Å. One F lies 0.59 Å from a 3-fold site of O, with 2 Hf at 2.17 to 2.18 Å, 1 Lu at 2.24 Å and 6 O at 2.33 to 2.76 Å.", "relaxation_is_a_rough_one_from_an_extended_curve_in": "r²SCAN", "relaxation_energy_eV": {"HSE06": 2.76, "DD-r²SCAN": 2.87, "HISS": 3.32, "r²SCAN": 2.09}, "phonon_energy_meV": {"HSE06": 50, "DD-r²SCAN": 51, "HISS": 56, "r²SCAN": 44}, "Huang_Rhys_factor": {"HSE06": 53.0, "DD-r²SCAN": 54.0, "HISS": 57.0, "r²SCAN": 44.0}}, {"charge": -1, "net_spin_μB": 1, "structure_in_HSE06": "One O lies between the sites, with 5 O at 2.06 to 2.65 Å, 2 Hf at 2.15 to 2.16 Å, 1 F at 2.33 Å and 1 Lu at 2.41 Å. One Lu lies on a 7-fold site of Hf, with 7 O at 2.14 to 2.41 Å and 1 F at 2.31 Å. One F lies 0.88 Å from a 3-fold site of O, with 2 Hf at 2.15 to 2.25 Å, 1 Lu at 2.31 Å and 6 O at 2.33 to 2.69 Å.", "relaxation_is_a_rough_one_from_an_extended_curve_in": "HSE06, DD-r²SCAN, HISS and r²SCAN", "relaxation_energy_eV": {"HSE06": 4.28, "DD-r²SCAN": 4.39, "HISS": 4.72, "r²SCAN": 3.86}, "phonon_energy_meV": {"HSE06": 32, "DD-r²SCAN": 32, "HISS": 33, "r²SCAN": 30}, "Huang_Rhys_factor": {"HSE06": 130.0, "DD-r²SCAN": 130.0, "HISS": 140.0, "r²SCAN": 120.0}}], "electron_capture": {"reaction": "Lu_Hf–F_i(0) + e⁻ → Lu_Hf–F_i(-1)", "centre": "neutral", "energy_released_eV": {"HSE06": 3.28, "DD-r²SCAN": 3.85, "HISS": 3.55, "r²SCAN": 3.14}, "barrier_rests_on_an_extended_curve_in": "HSE06, DD-r²SCAN, HISS and r²SCAN", "barrier_on_the_curves_eV": {"HSE06": 0.06, "DD-r²SCAN": 0.02, "HISS": 0.08, "r²SCAN": 0.04}, "Marcus's_barrier_eV": {"HSE06": 0.0, "DD-r²SCAN": 0.0, "HISS": 0.01, "r²SCAN": 0.0}, "no_cross_section": "No usable electron–phonon coupling was obtained."}, "hole_capture": {"reaction": "Lu_Hf–F_i(-1) + h⁺ → Lu_Hf–F_i(0)", "centre": "attractive", "energy_released_eV": {"HSE06": 2.44, "DD-r²SCAN": 2.73, "HISS": 3.03, "r²SCAN": 1.44}, "barrier_rests_on_an_extended_curve_in": "r²SCAN", "barrier_on_the_curves_eV": {"HSE06": 0.02, "DD-r²SCAN": 0.0, "HISS": 0.01}, "Marcus's_barrier_eV": {"HSE06": 0.08, "DD-r²SCAN": 0.06, "HISS": 0.06, "r²SCAN": 0.2}, "no_cross_section": "No usable electron–phonon coupling was obtained."}, "agreement_between_methods": {"the_level_lies": {"in the gap's lower half": "HSE06, DD-r²SCAN, HISS and r²SCAN"}, "the_lower_barrier_on_the_curves_is": {"neither, within 0.05 eV or both too high": "HSE06 and DD-r²SCAN", "the hole's": "HISS", "the electron's": "r²SCAN"}, "the_electron's_capture_is": {"not inverted": "HSE06, DD-r²SCAN, HISS and r²SCAN"}, "the_hole's_capture_is": {"not inverted": "HSE06, DD-r²SCAN, HISS and r²SCAN"}, "range_of_λ_among_the_hybrids_as_percent_of_its_mean": 13}, "atoms_in_HSE06": {"orbital_that_takes_the_carrier": "By Löwdin's projections at x = 0.4 and one k-point, which can make like atoms differ, it has 48% on O1 (mostly p) and 41% on O2 (mostly p), and 1% on the half of the atoms that is furthest from the defect.", "bonds_and_near_distances_that_change_most_Å_from_0_to_-1": ["O2–O1 1.453 → 2.062", "Hf4–O1 2.913 → 3.296", "O1–Lu1 2.738 → 2.414", "O10–Hf1 2.145 → 2.272", "Hf4–O2 2.176 → 2.087", "O5–Lu1 2.233 → 2.322"], "columns": "atom | place at x = 0, in Å from the defect's middle | move to x = 1, in Å | moments at x = 0 and 1, in μB | Bader charges likewise", "nearest_atoms": ["O1 | 0.84 0.17 -1.25 | 0.11 -0.31 0.38 | 0.00 0.59 | -0.69 -0.97", "Lu1 | -1.20 -0.81 0.28 | 0.11 0.04 -0.04 | 0.00 0.01 | 2.26 2.26", "F1 | 0.36 0.64 0.97 | -0.09 0.25 0.13 | 0.00 0.00 | -0.81 -0.82", "O2 | 1.04 1.25 -2.20 | 0.06 0.12 -0.07 | 0.00 0.34 | -0.76 -1.15", "O3 | 0.05 -2.37 -0.46 | -0.09 -0.15 0.06 | 0.00 0.02 | -1.36 -1.35", "Hf1 | 2.19 -0.50 -2.78 | -0.10 0.07 0.10 | 0.00 0.00 | 2.77 2.77", "Hf2 | 1.30 -0.43 2.60 | 0.00 0.02 0.01 | 0.00 0.00 | 2.78 2.77", "Hf3 | 1.78 1.83 -0.16 | -0.06 -0.07 -0.06 | 0.00 0.00 | 2.78 2.78", "O4 | -1.90 0.73 -1.16 | 0.03 0.01 -0.02 | 0.00 0.00 | -1.41 -1.41", "O5 | -2.79 -1.98 1.33 | 0.03 0.01 -0.01 | 0.00 0.00 | -1.41 -1.42", "O6 | -0.37 -1.50 2.24 | 0.02 0.03 -0.03 | 0.00 0.00 | -1.36 -1.37", "O7 | -2.34 -1.91 -1.37 | 0.01 0.01 -0.01 | 0.00 0.00 | -1.41 -1.41", "O8 | -2.33 0.76 1.55 | 0.00 0.00 -0.01 | 0.00 0.00 | -1.40 -1.40", "O9 | 0.08 1.04 3.33 | -0.03 -0.05 0.08 | 0.00 0.00 | -1.35 -1.34", "Hf4 | -0.89 2.25 -2.33 | 0.09 -0.02 -0.02 | 0.00 0.00 | 2.76 2.76", "O10 | 3.25 -1.97 -3.94 | -0.02 0.00 0.02 | 0.00 0.00 | -1.41 -1.41"]}, "curves_in_HSE06": {"columns": "x | Q in u½Å | the cell's energy in eV above its own minimum, of Lu_Hf–F_i(0) | of Lu_Hf–F_i(-1). Brackets mark a point that the curve leaves out, as one charge's electrons are changing their state there or before it, and a dash one that wasn't obtained.", "points": ["-0.51 | -2.32 | 2.657 | (6.068)", "-0.40 | -1.82 | 1.447 | (4.861)", "-0.28 | -1.29 | 0.636 | (4.053)", "-0.17 | -0.79 | 0.216 | (3.635)", "0.00 | 0.00 | 0.000 | (3.418)", "0.20 | 0.91 | 0.200 | 2.405", "0.40 | 1.81 | 0.673 | 1.216", "0.60 | 2.72 | 1.276 | 0.485", "0.80 | 3.62 | 1.900 | 0.110", "1.00 | 4.53 | 2.474 | 0.000", "1.22 | 5.53 | 3.004 | 0.112", "1.52 | 6.88 | (3.586) | 0.561", "1.85 | 8.38 | (4.254) | 1.369", "2.22 | 10.03 | – | 2.575"]}, "host_crystal": {"primitive_cell_Å": ["5.1136 0.0000 -0.0068", "0.0000 5.1816 0.0000", "-0.8647 0.0000 5.2237"], "supercell_matrix": [[-1, 2, -1], [1, 2, 1], [2, -1, -1]], "nearest_image_Å": 12.4, "means_over_directions_in_r²SCAN": {"optical_permittivity": 4.55, "static_permittivity": 17.6, "mean_longitudinal_optical_phonon_meV": 83}, "masses_of_one_band_and_valley_in_HSE06": {"electron": {"density_of_states": 1.6, "harmonic_mean": 1.3}, "hole": {"density_of_states": 3.1, "harmonic_mean": 2.7}}}, "notes_on_the_results": {"notes_with_values_in_HSE06_unless_they_name_another_method": ["The search for starts, in HSE06 or r²SCAN, met a state well under its own lowest Lu_Hf–F_i(0), at this charge or another, in which the host had rearranged further or another defect had formed. That state wasn't taken as a start.", "At the other charge's structure Lu_Hf–F_i(0) has a lower electronic state than the one whose values are given: by 0.16 eV in HSE06 (net spin 0 μB), 0.30 eV in DD-r²SCAN (net spin 0 μB) and 0.42 eV in HISS (net spin 0 μB).", "In Lu_Hf–F_i(0) an atom has taken another's site."]}, "run_times": ["HSE06 relaxation and search for lower electronic states in our DFT code, 3 runs (145 atoms): 33 to 39 s each on one H100.", "HSE06 in our DFT code: both charges' relaxations, the points of both curves, and the searches for lower electronic states (145 atoms): 464 s on one H100.", "HSE06 relaxation of the perfect supercell, and band edges in the primitive cell, in our DFT code (144 atoms): 19 s on one H200.", "DD-r²SCAN in our DFT code: both charges' relaxations, the points of both curves, and the searches for lower electronic states (145 atoms): 425 s on one H100.", "DD-r²SCAN relaxation of the perfect supercell, and band edges in the primitive cell, in our DFT code (144 atoms): 26 s on one H200.", "HISS in our DFT code: both charges' relaxations, the points of both curves, and the searches for lower electronic states (145 atoms): 371 s on one H100.", "HISS relaxation of the perfect supercell, and band edges in the primitive cell, in our DFT code (144 atoms): 49 s on one H200.", "r²SCAN in our DFT code: both charges' relaxations, the points of both curves, and the searches for lower electronic states (145 atoms): 1,418 s on 32 vCPUs (Intel Xeon 6975P-C).", "r²SCAN relaxation of the perfect supercell, and band edges in the primitive cell, in our DFT code (144 atoms): 21 s on 32 vCPUs (AMD EPYC)."]}